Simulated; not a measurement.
{"formula": "CdSeO4", "space_group": "Pmn2_1", "property": "spin–orbit splittings at the band edges", "method": {"name": "r²SCAN with spin–orbit coupling", "program": "dft", "known_error": "In our tests on 11 semiconductors with no atom heavier than tellurium, r²SCAN's split-off energies were typically 5% under the measured ones (in Carrier and Wei, arXiv:cond-mat/0403409), while its gaps are usually too narrow, and its spin splittings have had only one test against measurement (Sakano et al., arXiv:1205.3005)."}, "notes": ["The bands, and so the gap, were made self-consistent with spin–orbit coupling, with no atom moved.", "Coordinates of k are in the reciprocal axes of the conventional cell.", "The remaining notes are on the crystal's structure and ground state.", "The gap in r²SCAN is typically 20 to 30% too narrow, by our tests."], "values": {"r²SCAN_gap_without_the_coupling_eV": 2.96, "r²SCAN_gap_with_the_coupling_eV": 2.97, "valence_top_at": "zone-boundary point k = (0, 0.5, 0)", "conduction_bottom_at": "Γ", "valence_spin_splitting_meV": 0, "valence_spin_splitting_coefficient_α_eV_Å": "under 0.05", "conduction_spin_splitting_meV": 0, "conduction_spin_splitting_coefficient_α_eV_Å": "under 0.05"}, "structure": {"cell": {"a": 6.602, "b": 4.948, "c": 4.968}, "sites": [["Cd", "2a", 0, 0.1024, 0], ["Se", "2a", 0, 0.653, 0.4604], ["O", "2a", 0, 0.3308, 0.3901], ["O", "2a", 0, 0.6895, 0.7883], ["O", "4b", 0.1958, 0.8082, 0.3179]], "relaxed_in": "r²SCAN", "starting_structure": "a calculated one from the Materials Cloud three-dimensional crystals database, as copied in the data set Massive Atomic Diversity"}, "ground_state": {"method": "r²SCAN", "program": "dft", "energy_above_hull_meV_per_atom": 8, "magnetic_order": "none"}, "notes_on_the_results": {"notes": ["Without the coupling, neither edge is a threefold level that lies clear of the other bands, so no split-off energy is given.", "Spins at the valence edge: the band's two branches lie within 1 meV of each other. Near the zone-boundary point k = (0, 0.5, 0) they have no splitting that is linear in k, or one with a coefficient under 0.05 eV Å. The fit gives about 0.007, which is too small to be resolved here.", "Spins at the conduction edge: the band's two branches lie within 1 meV of each other. Near Γ they have no splitting that is linear in k, or one with a coefficient under 0.05 eV Å. The fit gives about 0.008, which is too small to be resolved here.", "The remaining notes are on the crystal's structure and ground state.", "The crystal lies 8 meV per atom above another structure of this formula, one from the Materials Project in space group Cmcm."]}, "run_times": {"this_property": ["r²SCAN+SOC single point with band energies (12 atoms, 72 k-points, with a search for the band edges over many further k-points): 33 s on 16 vCPUs (AMD EPYC)."]}}